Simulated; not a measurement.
{"formula": "Ag4AuZn3", "space_group": "Pmm2", "property": "relaxed structure and formation energy", "method": {"name": "r²SCAN", "program": "dft", "known_error": "On alloys and other crystals with few anions or none in our tests, it missed measured formation enthalpies by 0.05 eV per atom and volumes by 1.5% on average. Its competing phases and elements may have used any of our builds. Put on one zero, their energies agreed within 0.13 meV per atom in nine of ten, but about one magnetic run in fifty ended in another state."}, "notes": ["A learned potential took the relaxation's first steps, and DFT finished it. No distortion of lower symmetry was looked for, except any that an order of spins or orbitals brings, so the crystal may be unstable against one.", "The values with spin–orbit coupling rest on a further run, with no atom moved. All the others leave it out.", "The hull is built from a list of measured and predicted phases of these elements, in the same method. Most of those were relaxed by a learned potential and then loosely by DFT, which in a few left the potential's cell as it was.", "In our tests the cohesive energies of 22 transition metals missed by 0.4 eV per atom on average, and a compound carries its elements' errors in proportion.", "The states at the Fermi level are averaged over about 0.1 eV.", "A label such as Ag1 counts that element's sites, in the structure's order.", "The formation energy is relative to fcc Ag, fcc Au and hcp Zn.", "Our list of phases has no other structure of this formula, so none was compared."], "values": {"formation_energy_eV_per_atom": -0.052, "energy_above_hull_meV_per_atom": 41, "cohesive_energy_eV_per_atom": 2.47, "band_gap_eV": 0.0, "states_at_fermi_level_per_eV_per_atom": 0.25, "unenhanced_sommerfeld_coefficient_mJ_per_K2_per_mol_of_atoms": 0.59, "density_g_per_cm3": 10.58, "volume_Å3_per_atom": 16.17, "magnetic_order": "none", "formation_energy_with_spin_orbit_eV_per_atom": -0.054, "band_gap_with_spin_orbit_eV": 0.0, "states_at_fermi_level_with_spin_orbit_per_eV_per_atom": 0.25, "dimensions_of_bonding": 3, "is_polar": true, "nearest_neighbours_Å": {"Zn–Zn": 2.55, "Au–Zn": 2.59, "Ag–Zn": 2.64}, "neighbours": {"Ag1": "6 Zn (4 at 2.78 and 2 at 2.83 Å), 6 Ag (2 at 2.86 and 4 at 3.03 Å) and 1 Au at 2.90 Å", "Ag2": "7 Zn (1 at 2.71, 4 at 2.78 and 2 at 2.84 Å) and 6 Ag (2 at 2.86 and 4 at 3.02 Å)", "Ag3": "5 Zn (1 at 2.64 and 4 at 2.81 Å), 6 Ag (2 at 2.86 and 4 at 3.02 Å) and 2 Au at 2.96 Å", "Ag4": "3 Zn (1 at 2.64 and 2 at 3.12 Å), 6 Ag (2 at 2.86 and 4 at 3.03 Å) and 4 Au at 2.88 Å", "Au": "2 Zn at 2.59 Å (111° apart), 2 Au at 2.86 Å and 7 Ag (4 at 2.88, 1 at 2.90 and 2 at 2.96 Å)", "Zn1": "2 Au at 2.59 Å, 7 Ag (1 at 2.71, 4 at 2.81 and 2 at 3.12 Å) and 2 Zn at 2.86 Å", "Zn2 and Zn3": "4 Zn (2 at 2.55 and 2 at 2.86 Å) and 7 Ag at 2.64 to 2.84 Å"}, "lowest_mixture_of_other_formulas": [{"formula": "AgAuZn2", "space_group": "Fm-3m", "share_of_atoms": 0.5, "formation_energy_eV_per_atom": -0.158, "structure_is_from": "the Materials Project"}, {"formula": "Ag2Zn", "space_group": "P-62m", "share_of_atoms": 0.375, "formation_energy_eV_per_atom": -0.038, "structure_is_from": "Alexandria"}, {"formula": "Ag", "share_of_atoms": 0.125}], "energy_above_that_mixture_meV_per_atom": 41}, "structure": {"cell": {"a": 2.864, "b": 4.273, "c": 10.574}, "sites": [["Ag", "1a", 0, 0, 0], ["Ag", "1b", 0, 0.5, 0.3308], ["Ag", "1c", 0.5, 0, 0.4803], ["Ag", "1d", 0.5, 0.5, 0.8491], ["Au", "1a", 0, 0, 0.7257], ["Zn", "1b", 0, 0.5, 0.5869], ["Zn", "1c", 0.5, 0, 0.231], ["Zn", "1d", 0.5, 0.5, 0.0986]], "relaxed_in": "r²SCAN", "before_relaxation": {"source": "a calculated one from the Alexandria database", "space_group": "Pmm2", "cell": {"a": 2.883, "b": 4.31, "c": 10.798}, "sites": [["Ag", "1a", 0, 0, 0], ["Ag", "1b", 0, 0.5, 0.3327], ["Ag", "1c", 0.5, 0, 0.4816], ["Ag", "1d", 0.5, 0.5, 0.8513], ["Au", "1a", 0, 0, 0.7271], ["Zn", "1b", 0, 0.5, 0.5883], ["Zn", "1c", 0.5, 0, 0.2325], ["Zn", "1d", 0.5, 0.5, 0.0998]]}}, "notes_on_the_results": {"notes": ["No lower state came from starting with parallel spins."]}, "run_times": {"relaxation_and_ground_state": ["The learned potential PET-MAD, first guess at the structure, which DFT may not use (8 atoms): 10 s on 4 vCPUs (Intel Xeon).", "r²SCAN single point, 5 runs (8 atoms): from 14 s (252 k-points, spin-polarised, light settings) to 31 s (648 k-points) on 4 vCPUs (AMD EPYC), summing to 93 s.", "r²SCAN relaxation, 2 runs (8 atoms, 5 steps): 11 s (294 k-points) and 21 s (648 k-points) on 16 vCPUs (AMD EPYC).", "r²SCAN single point with band energies (8 atoms, 330 k-points, bands at 315 k-points): 21 s on 16 vCPUs (AMD EPYC).", "r²SCAN single point with density of states (8 atoms, 192 k-points, 1,536-point k-mesh for the density of states): 14 s on 16 vCPUs (AMD EPYC).", "r²SCAN+SOC single point with density of states (8 atoms, 192 k-points, 1,536-point k-mesh for the density of states): 49 s on 16 vCPUs (AMD EPYC).", "Together these used 38 vCPU-minutes."]}}